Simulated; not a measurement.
{"formula": "LaGa3Ge", "space_group": "Cmcm", "property": "relaxed structure and formation energy", "method": {"name": "r²SCAN", "program": "dft", "known_error": "On alloys and other crystals with few anions or none in our tests, it missed measured formation enthalpies by 0.05 eV per atom and volumes by 1.5% on average. Its competing phases and elements may have used any of our builds. Put on one zero, their energies agreed within 0.13 meV per atom in nine of ten, but about one magnetic run in fifty ended in another state."}, "notes": ["A learned potential took the relaxation's first steps, and DFT finished it. No distortion of lower symmetry was looked for, except any that an order of spins or orbitals brings, so the crystal may be unstable against one.", "The hull is built from a list of measured and predicted phases of these elements, in the same method. Most of those were relaxed by a learned potential and then loosely by DFT, which in a few left the potential's cell as it was.", "The states at the Fermi level are averaged over about 0.1 eV.", "A label such as Ga1 counts that element's sites, in the structure's order.", "The formation energy is relative to double hcp La, α-Ga and diamond Ge.", "Our list of phases has no other structure of this formula, so none was compared."], "caution": "Some of these results are doubtful; see the notes after them.", "structure": {"cell": {"a": 6.023, "b": 11.247, "c": 6.2}, "sites": [["La", "4c", 0, 0.2449, 0.25], ["Ga", "4c", 0, 0.6096, 0.25], ["Ga", "8e", 0.2236, 0, 0], ["Ge", "4c", 0, 0.8341, 0.25]], "relaxed_in": "r²SCAN", "before_relaxation": {"source": "a calculated one from the Alexandria database", "space_group": "Cmcm", "cell": {"a": 5.997, "b": 11.583, "c": 6.185}, "sites": [["La", "4c", 0, 0.2433, 0.25], ["Ga", "4c", 0, 0.616, 0.25], ["Ga", "8e", 0.2279, 0, 0], ["Ge", "4c", 0, 0.8357, 0.25]]}}, "values": {"formation_energy_eV_per_atom": -0.448, "energy_above_hull_meV_per_atom": 97, "cohesive_energy_eV_per_atom": 3.71, "band_gap_eV": 0.0, "states_at_fermi_level_per_eV_per_atom": 0.37, "unenhanced_sommerfeld_coefficient_mJ_per_K2_per_mol_of_atoms": 0.87, "density_g_per_cm3": 6.65, "volume_Å3_per_atom": 21.0, "magnetic_order": "none", "dimensions_of_bonding": 3, "is_polar": false, "nearest_neighbours_Å": {"Ga–Ge": 2.52, "Ga–Ga": 2.59, "La–Ge": 3.17}, "neighbours": {"La": "4 Ge (2 at 3.17 and 2 at 3.22 Å) and 12 Ga at 3.37 to 3.66 Å", "Ga1": "1 Ge at 2.52 Å, 4 Ga at 2.59 Å and 4 La (2 at 3.37 and 2 at 3.51 Å)", "Ga2": "6 Ga (3 at 2.59 to 2.69 and 3 at 3.10 to 3.33 Å), 2 Ge at 2.77 Å and 4 La (2 at 3.44 and 2 at 3.66 Å)", "Ge": "5 Ga (1 at 2.52 and 4 at 2.77 Å) and 4 La (2 at 3.17 and 2 at 3.22 Å)"}, "lowest_mixture_of_other_formulas": [{"formula": "LaGa3", "space_group": "C2/m", "share_of_atoms": 0.8, "formation_energy_eV_per_atom": -0.682, "structure_is_by_analogy": true}, {"formula": "Ge", "share_of_atoms": 0.2}], "energy_above_that_mixture_meV_per_atom": 97}, "notes_on_the_results": {"notes": ["In a separate calculation of its elastic constants at 0 K, a strain lowered the structure's energy, so it came out mechanically unstable. These values are for it undistorted.", "No lower state came from starting with parallel or opposed spins."]}, "run_times": {"relaxation_and_ground_state": ["The learned potential PET-MAD, first guess at the structure, which DFT may not use (10 atoms): 19 s on 4 vCPUs (AMD EPYC).", "r²SCAN single point, 7 runs (10 atoms): from 10 s (144 k-points, light settings) to 24 s (144 k-points, spin-polarised, light settings) on 4 vCPUs (AMD EPYC), summing to 2.1 min.", "r²SCAN single point, 4 runs (20 atoms, spin-polarised, light settings): from 11 s (72 k-points) to 15 s (96 k-points) on 16 vCPUs (AMD EPYC), summing to 54 s.", "r²SCAN relaxation, 2 runs (10 atoms): 13 s (200 k-points, 6 steps) and 15 s (448 k-points, 5 steps) on 16 vCPUs (AMD EPYC).", "r²SCAN single point with band energies (10 atoms, 240 k-points, bands at 207 k-points): 11 s on 16 vCPUs (AMD EPYC).", "Together these used 34 vCPU-minutes."]}}